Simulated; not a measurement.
{"formula": "C4H4N4O2", "space_group": "P2_1/c", "property": "relaxed structure and formation energy", "method": {"name": "r²SCAN+rVV10", "program": "dft", "known_error": "On molecular and organic crystals with hydrogen in our tests, none with a Hubbard U, it put 14 formation energies 0.1 eV per atom below their measured enthalpies, and made volumes 5% too small, on average. Its competing phases and elements may have used any of our builds. Put on one zero, their energies agreed within 0.13 meV per atom in nine of ten, but about one magnetic run in fifty ended in another state."}, "notes": ["The hull is built from a list of measured and predicted phases of these elements, in the same method. Most of those were relaxed by a learned potential and then loosely by DFT, which in a few left the potential's cell as it was.", "The formation energy leaves out zero-point energy, which matters with so much hydrogen, and in our tests those of compounds rich in N–H bonds lay 0.06 to 0.19 eV per atom below their measured enthalpies.", "The cohesive energy is relative to free atoms, and not to free molecules.", "An organic compound can lie far above the hull and still keep, since its bonds change only over high barriers.", "The groups are judged by their atoms' distances, and leave out bonds to metals.", "A label such as C1 counts that element's sites, in the structure's order.", "The formation energy is relative to graphite, H₂ molecules, O₂ molecules and N₂ molecules.", "In a crystal of molecules, the gap in r²SCAN+rVV10 was typically 35 to 45% narrower than by G₀W₀ in our tests."], "values": {"formation_energy_eV_per_atom": -0.112, "energy_above_hull_meV_per_atom": 386, "cohesive_energy_eV_per_atom": 4.76, "band_gap_eV": 2.4, "gap_is_direct": false, "least_direct_gap_eV": 2.45, "density_g_per_cm3": 1.69, "volume_Å3_per_atom": 9.82, "magnetic_order": "none", "covalent_groups_of_non_metals_per_formula_unit": {"C4H4N4O2": 1}, "dimensions_of_bonding": 0, "is_polar": false, "nearest_neighbours_Å": {"H–N": 1.01, "C–H": 1.08, "O–N": 1.23, "C–N": 1.32, "C–C": 1.39}, "neighbours": {"C1": "3 N (1 at 1.32 and 2 at 1.36 Å)", "C2": "2 C at 1.39 and 1.40 Å and 1 N at 1.42 Å", "C3 and C4": "1 H at 1.08 to 1.09 Å, 1 N at 1.32 Å and 1 C at 1.39 to 1.40 Å (N–C–C 121°)", "H1": "1 N at 1.01 Å, facing 1 O at 2.03 Å (N–H···O 149°)", "H2 and H4": "1 C at 1.08 to 1.09 Å", "H3": "1 N at 1.03 Å, facing 1 N at 1.90 Å (N–H···N 175°)", "O1 and O2": "1 N at 1.23 to 1.24 Å", "N1 and N4": "2 C at 1.32 to 1.36 Å (117° apart)", "N2": "2 H at 1.01 and 1.03 Å (119° apart) and 1 C at 1.32 Å", "N3": "2 O at 1.23 and 1.24 Å (124° apart) and 1 C at 1.42 Å"}, "lowest_mixture_of_other_formulas": [{"formula": "NH4HCO3", "space_group": "Pccn", "share_of_atoms": 0.357, "formation_energy_eV_per_atom": -0.965, "structure_is_from": "the Materials Project"}, {"formula": "C", "share_of_atoms": 0.232}, {"formula": "N2", "space_group": "P4_2/mnm", "share_of_atoms": 0.214, "formation_energy_eV_per_atom": -0.047, "structure_is_from": "the Materials Project"}, {"formula": "NH4CH2O2N", "space_group": "Ibam", "share_of_atoms": 0.196, "formation_energy_eV_per_atom": -0.731, "structure_is_from": "the Materials Project"}], "energy_above_that_mixture_meV_per_atom": 386}, "structure": {"cell": {"a": 4.957, "b": 17.406, "c": 6.51, "beta": 101.69}, "sites": [["C", "4e", 0.0997, 0.0056, 0.2916], ["C", "4e", 0.1214, 0.6421, 0.3178], ["C", "4e", 0.1415, 0.1363, 0.3077], ["C", "4e", 0.2673, 0.5745, 0.3811], ["H", "4e", 0.1129, 0.6112, 0.8026], ["H", "4e", 0.2599, 0.1872, 0.364], ["H", "4e", 0.4089, 0.5644, 0.9397], ["H", "4e", 0.4726, 0.5763, 0.4786], ["O", "4e", 0.0919, 0.7273, 0.8233], ["O", "4e", 0.4705, 0.7186, 0.4875], ["N", "4e", 0.1592, 0.5065, 0.3271], ["N", "4e", 0.217, 0.5619, 0.8436], ["N", "4e", 0.2358, 0.7154, 0.3798], ["N", "4e", 0.2521, 0.0688, 0.3632]], "relaxed_in": "r²SCAN+rVV10", "before_relaxation": {"source": "a measured one from the Crystallography Open Database", "space_group": "P2_1/c", "cell": {"a": 5.128, "b": 17.5, "c": 6.872, "beta": 104.37}, "sites": [["C", "4e", 0.0955, 0.0066, 0.2912], ["C", "4e", 0.1182, 0.6412, 0.3205], ["C", "4e", 0.1387, 0.1363, 0.3025], ["C", "4e", 0.2629, 0.5757, 0.3838], ["H", "4e", 0.1277, 0.6051, 0.8302], ["H", "4e", 0.2524, 0.1906, 0.3458], ["H", "4e", 0.3771, 0.563, 0.9227], ["H", "4e", 0.4753, 0.5745, 0.468], ["O", "4e", 0.0918, 0.7278, 0.8253], ["O", "4e", 0.4624, 0.7181, 0.486], ["N", "4e", 0.1581, 0.5071, 0.3281], ["N", "4e", 0.2085, 0.5607, 0.8462], ["N", "4e", 0.2328, 0.7158, 0.3807], ["N", "4e", 0.2494, 0.0688, 0.3611]]}}, "measured": ["Measured at an unlisted temperature: a = 5.128 Å, b = 17.500 Å, c = 6.872 Å and β = 104.37° (Journal of the American Chemical Society, 1998; COD 4116827). The relaxed volume is 7.9% smaller. In the measured cell, the relaxed fractional coordinates put every atom but H within 0.06 Å of its measured place, and every H within 0.22 Å. A measured place of H is often rough, above all where it was found with X-rays, which hardly see H and put it too near the atom that it is bonded to."], "notes_on_the_results": {"notes": ["DFT reaches this structure both by itself and after a learned potential has taken the relaxation's first steps. No distortion of lower symmetry was looked for, except any that an order of spins or orbitals brings, so the crystal may be unstable against one.", "Its volume ends 8% smaller than in the measured structure from which it began. The calculation leaves out thermal and zero-point expansion.", "The strongest bonds, judged by their lengths, form separate C₄H₄O₂N₄ groups, and the shortest contact between those is H–N at 1.90 Å. Between atoms other than H it is N–N at 2.92 Å.", "Another structure of this formula, one from the Materials Project in space group Pnma, made of separate C₂H₂ON₂ molecules, lies 129 meV per atom below the crystal. That structure has a formation energy of −0.241 eV per atom and 10.7 Å³ per atom, and is listed with 28 atoms in its primitive cell. On its own mesh of k-points, that structure's gap is 4.2 eV in r²SCAN+rVV10.", "No moments survive from a start with parallel spins.", "The band gap is indirect, from a point near k = (0.46, 0, −0.37) to the zone-boundary point k = (0.5, 0, 0). The least direct gap lies at a point near k = (0.5, 0, −0.22). Here k is in the reciprocal axes of the conventional cell."]}, "run_times": {"relaxation_and_ground_state": ["The learned potential PET-MAD, first guess at the structure, which DFT may not use (56 atoms): 32 s on 4 vCPUs (AMD EPYC).", "r²SCAN+rVV10 single point, 2 runs (56 atoms, 18 k-points, spin-polarised): 21 to 32 s each on 16 vCPUs (Intel Xeon).", "r²SCAN+rVV10 relaxation, 6 runs (56 atoms): from 7 s (12 k-points, 2 steps) to 46 s (18 k-points, 11 steps) on 16 vCPUs (Intel Xeon), summing to 2.8 min.", "r²SCAN+rVV10 single point with band energies, 3 runs (56 atoms, 18 k-points): from 13 s (bands at 20 k-points) to 30 s (bands at 61 k-points) on 16 vCPUs (Intel Xeon), summing to 61 s.", "Together these used 77 vCPU-minutes."]}}